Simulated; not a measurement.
{"formula": "Nb5PdPt4", "space_group": "P4/mmm", "property": "plasma frequency and Fermi velocity", "method": {"name": "r²SCAN", "program": "The DFT code and BoltzTraP2 26.3.1", "known_error": "In our tests on 28 metals, its plasma frequencies missed the measured ones by 13% in the median and were mostly too high, most of all in the magnets Fe and FeSn, at 1.7 and 2.6 times the measured."}, "notes": ["BoltzTraP2 interpolated the bands from 338 irreducible k-points. The sums over the Fermi surface are at 300 K, without spin–orbit coupling. The plasma frequency is Drude's, unscreened. All electrons are taken to have one mean free path λ, which isn't calculated. Correlations that make electrons heavier are left out."], "values": {"plasma_frequency_eV": 5.85, "rms_fermi_velocity_1e5_m_per_s": 5.96, "resistivity_times_mean_free_path_1e-16_ohm_m2": 9.33, "lowest_plasma_frequency_eV": 4.56, "highest_plasma_frequency_eV": 6.4, "resistivity_times_mean_free_path_along_best_axis_1e-16_ohm_m2": 8.27, "resistivity_times_mean_free_path_along_worst_axis_1e-16_ohm_m2": 12.5}, "structure": {"cell": {"a": 2.803, "c": 20.55}, "sites": [["Nb", "1a", 0, 0, 0], ["Nb", "2g", 0, 0, 0.2001], ["Nb", "2g", 0, 0, 0.3999], ["Pd", "1d", 0.5, 0.5, 0.5], ["Pt", "2h", 0.5, 0.5, 0.1], ["Pt", "2h", 0.5, 0.5, 0.2999]], "relaxed_in": "r²SCAN", "starting_structure": "a calculated one from the Alexandria database"}, "ground_state": {"method": "r²SCAN", "program": "dft", "energy_above_hull_meV_per_atom": 16, "magnetic_order": "none"}, "notes_on_the_results": {"notes": ["The plasma frequency is 6.40 eV in the ab plane and 4.56 along c, with a root mean square of 5.85. On their own k-mesh, these sums have 0.59 states per eV and atom at the Fermi level.", "The resistivity times λ is 8.27 × 10⁻¹⁶ Ω m² in the ab plane and 12.5 along c, with a harmonic mean of 9.33."]}, "run_times": {"this_property": ["r²SCAN single point with band energies (10 atoms, 288 k-points, bands at 77 k-points): 21 s on 4 vCPUs (AMD EPYC).", "r²SCAN single point with band energies, 4 runs (10 atoms, 288 k-points): from 11 s (bands at 155 k-points) to 20 s (bands at 320 k-points) on 16 vCPUs (AMD EPYC), summing to 64 s.", "BoltzTraP2, band interpolation and Boltzmann transport, 3 runs (10 atoms, 15 bands): from 13 s (77 irreducible k-points) to 17 s (338 irreducible k-points) on 4 vCPUs (AMD EPYC), summing to 44 s.", "Together these used 21 vCPU-minutes."]}}